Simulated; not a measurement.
{"formula": "C14H20Br3IN2", "space_group": "C2/c", "property": "spin–orbit splittings at the band edges", "method": {"name": "r²SCAN with spin–orbit coupling", "program": "dft", "known_error": "In our tests on 11 semiconductors with no atom heavier than tellurium, r²SCAN's split-off energies were typically 5% under the measured ones (in Carrier and Wei, arXiv:cond-mat/0403409), while its gaps are usually too narrow, and its spin splittings have had only one test against measurement (Sakano et al., arXiv:1205.3005)."}, "notes": ["The bands, and so the gap, were made self-consistent with spin–orbit coupling, with no atom moved.", "The crystal has an inversion, which with time reversal keeps every level twofold, so no band's spins are split.", "Coordinates of k are in the reciprocal axes of the conventional cell.", "The remaining notes are on the crystal's structure and ground state.", "In a crystal of molecules, the gap in r²SCAN+rVV10 was typically 35 to 45% narrower than by G₀W₀ in our tests.", "With spin–orbit coupling a gap in r²SCAN+rVV10 is usually too narrow, so it needn't be nearer the real one than the gap without."], "caution": "Some of these results are doubtful; see the notes after them.", "values": {"r²SCAN_gap_without_the_coupling_eV": 2.75, "r²SCAN_gap_with_the_coupling_eV": 2.57, "valence_top_at": "near k = (0.17, 0, 0.17)", "conduction_bottom_at": "zone-boundary point k = (1, 0, 0)", "valence_spin_splitting_meV": 0, "valence_spin_splitting_coefficient_α_eV_Å": 0, "conduction_spin_splitting_meV": 0, "conduction_spin_splitting_coefficient_α_eV_Å": 0}, "structure": {"cell": {"a": 13.876, "b": 10.853, "c": 13.398, "beta": 107.89}, "sites": [["C", "8f", 0.0579, 0.1435, 0.4844], ["C", "8f", 0.0482, 0.1854, 0.0633], ["C", "8f", 0.0947, 0.2741, 0.02], ["C", "8f", 0.1927, 0.311, 0.0744], ["C", "8f", 0.1967, 0.1693, 0.2122], ["C", "8f", 0.2563, 0.2406, 0.8293], ["C", "8f", 0.2556, 0.3918, 0.6854], ["H", "8f", 0.077, 0.1419, 0.5697], ["H", "8f", 0.0706, 0.0526, 0.4559], ["H", "8f", 0.0542, 0.3137, 0.9445], ["H", "8f", 0.0675, 0.0672, 0.1874], ["H", "8f", 0.1093, 0.2085, 0.4638], ["H", "8f", 0.1797, 0.2127, 0.7867], ["H", "8f", 0.1825, 0.4308, 0.6833], ["H", "8f", 0.1964, 0.0352, 0.3289], ["H", "8f", 0.2424, 0.3238, 0.6225], ["H", "8f", 0.2287, 0.3809, 0.0404], ["N", "8f", 0.1016, 0.1365, 0.1567], ["I", "4e", 0, 0.4366, 0.25], ["Br", "4e", 0, 0.9067, 0.25], ["Br", "8f", 0.187, 0.4318, 0.3945]], "relaxed_in": "r²SCAN+rVV10", "starting_structure": "a measured one from the Crystallography Open Database"}, "ground_state": {"method": "r²SCAN+rVV10", "program": "dft", "energy_above_hull_meV_per_atom": 111, "magnetic_order": "none"}, "notes_on_the_results": {"notes": ["Without the coupling, the valence edge at Γ has three levels within 50 meV. With it, the second pair of levels there lies 6.7 meV lower than the first, and the third 448 meV lower. The closest fit to one threefold level has a split-off energy of 443 meV. That doesn't count as a value, since without the coupling another level lies only 22 meV beyond them, and may be among those pairs.", "Without the coupling, the conduction edge isn't a threefold level that lies clear of the other bands, so it gets no split-off energy.", "The remaining notes are on the crystal's structure and ground state.", "The crystal's relaxation moved far from the starting structure.", "Its volume ends 7% smaller than in the measured structure from which it began. The calculation leaves out thermal and zero-point expansion."]}, "run_times": {"this_property": ["r²SCAN single point, 2 runs (80 atoms): 9 s (15 k-points) and 18 s (48 k-points) on 16 vCPUs (Intel Xeon).", "r²SCAN single point with band energies, 2 runs (80 atoms, 15 k-points): 20 s (bands at 20 k-points) and 44 s (bands at 56 k-points) on 16 vCPUs (Intel Xeon).", "r²SCAN+SOC single point with band energies (80 atoms, 15 k-points, with a search for the band edges over many further k-points): 46 s on 16 vCPUs (Intel Xeon).", "Together these used 37 vCPU-minutes."]}}